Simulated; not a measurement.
{"formula": "Na2CrTi2S6", "space_group": "C2/m", "property": "a calculation that gave no result", "of": {"calculation": "a fit to the energies of spin orders", "settings": {"transition": "Curie"}}, "method": {"name": "a fit to the energies of spin orders, for the crystal as relaxed in r²SCAN", "program": "The DFT code for the ground state"}, "notes": ["The remaining notes are on the crystal's structure and ground state.", "r²SCAN can choose the wrong magnetic order, or give one to a crystal that really has none."], "caution": "The crystal's structure or ground state is in some doubt; see the notes after the results.", "structure": {"cell": {"a": 6.067, "b": 10.551, "c": 6.993, "beta": 106.03}, "sites": [["Na", "4g", 0, 0.1722, 0], ["Cr", "2c", 0, 0, 0.5], ["Ti", "4h", 0, 0.3447, 0.5], ["S", "4i", 0.2568, 0, 0.286], ["S", "8j", 0.2285, 0.1653, 0.6998]], "relaxed_in": "r²SCAN", "starting_structure": "a calculated one from the Alexandria database"}, "ground_state": {"method": "r²SCAN", "program": "dft", "energy_above_hull_meV_per_atom": 8, "magnetic_order": "ferromagnetic"}, "notes_on_the_results": {"notes": ["The calculation in r²SCAN gave no ordering temperature. The couplings were to be fitted to the energies of collinear orders. 16 runs were made, in cells of up to 22 atoms, of which 5 are left out, for moments that changed their sizes or directions. The k-meshes have 48 to 100 points. That leaves too few to fix the couplings, so there are no values. Spins that turn over or change size with their order don't follow a Heisenberg model.", "The remaining notes are on the crystal's structure and ground state.", "Calculated moments can open a gap as narrow as this crystal's in one that is really a metal, as r²SCAN's do in TaSe₂, though a real gap may also be wider."]}, "run_times": {"this_calculation": ["r²SCAN single point, 13 runs (22 atoms, spin-polarised): from 12 s to 59 s (both of those: 60 k-points) on 16 vCPUs, summing to 5.0 min.", "r²SCAN single point, 3 runs (11 atoms, 100 k-points, spin-polarised): 34 to 59 s each on 4 vCPUs (Intel Xeon), summing to 2.2 min.", "Together these used 90 vCPU-minutes."]}}